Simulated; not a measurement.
{"formula": "TiO2", "space_group": "Pbca", "property": "point defect", "of": {"defect": "C on O's site", "site": ["O", "8c", 0.1829, 0.5103, 0.3511]}, "method": {"name": "r²SCAN supercell at one k-point, searched from several starting structures in PBEsol, relaxed in VASP, given its energies by single points in our DFT code, corrected for its size, and set against HSE06's band edges", "program": "VASP 6.6.1 for the supercells' structures, with our DFT code for their energies, our DFT code for the band edges and the permittivity, and pydefect 0.10.1 for the correction", "known_error": "Twenty-four acceptors' levels were 0.26 eV from measured ones on average, and mostly too deep; formation energies were 0.5 eV off for Schottky and Frenkel pairs, nearly all in halides, and a like calculation of neutral oxygen vacancies was 0.8 eV off. All those tests but the oxygen vacancies' had VASP's energies for the supercells, and not our DFT code's. The cells weren't relaxed again in our DFT code, which would usually change the energies only slightly. A capture's relaxation and emission peak are more sensitive to that."}, "notes": ["No charge more positive than +4 was calculated, though it may reach one, so a level may be missing, and the formation energy too high. Only the nearest neighbours are listed, so longer bonds may be left out. In such a compound of Ti, HSE06's gap may be too wide as well as too narrow, and the levels' depths err with it. The edges' error also passes into the formation energies of charged states, and of those with a shallow or localised carrier.", "The remaining notes are on the crystal's structure and ground state.", "The gap in r²SCAN is typically 20 to 30% too narrow, by our tests."], "caution": "Some of these results are doubtful; see the notes after them.", "values": {"host_band_gap_eV": 3.87, "stable_charges": [4, -2], "further_charges_may_be_stable": true, "transition_levels": [{"charges": "+4/-2", "above_valence_band_eV": 2.98, "below_conduction_band_eV": 0.89}], "formation_energy_with_fermi_level_at_valence_band_top_eV": {"+4": -8.36, "+2": -1.77, "+1": null, "0": 4.04, "-1": 6.96, "-2": 9.5}, "formation_energy_with_fermi_level_in_mid_gap_eV": null, "growth_for_these_energies": {"favours_the_defect": "most", "chemical_potentials_from_elements_at_0_K_eV": {"C": 0.0, "O": -3.92}, "in_equilibrium_with": ["elemental C", "solid Ti₆O₁₁ from the Materials Project"]}, "capture_of_a_carrier": {"charge_before": -2, "captures": "hole", "zero_phonon_line_eV": 2.54, "relaxation_energy_eV": null, "mean_phonon_energy_meV": null, "huang_rhys_factor": null, "classical_barrier_to_nonradiative_capture_eV": null, "emission_peak_if_radiative_eV": null, "emission_width_at_300_K_eV": null}}, "structure": {"cell": {"a": 5.135, "b": 9.189, "c": 5.454}, "sites": [["Ti", "8c", 0.1382, 0.129, 0.0944], ["O", "8c", 0.0353, 0.7302, 0.11], ["O", "8c", 0.1829, 0.5103, 0.3511]], "relaxed_in": "r²SCAN", "starting_structure": "a measured one from the Crystallography Open Database"}, "ground_state": {"method": "r²SCAN", "program": "our DFT code", "energy_above_hull_meV_per_atom": 0, "magnetic_order": "none"}, "notes_on_the_results": {"notes": ["Charges from +4 to −2 were calculated, in a supercell of 96 atoms whose images lie 10.7 Å apart. There, at one mean-value k-point, away from Γ, VASP relaxed 23 defect structures with PBEsol, and then, with r²SCAN, the best at each charge that the defect held. A relaxation stops, often at its first step in the second functional, once it is predicted to gain under 4 meV more in the first or 8 meV in the second, and that gain is counted. One that runs out of steps may have up to 50 meV left. The size correction (after Kumagai and Oba) uses a static permittivity of 51 to 78 by axis. Of two sites it is on the one that is lowest at a charge of −2, by 0.06 eV in PBEsol. Its other charges were started only there, and on another site its levels may differ.", "Aligned by the mean electrostatic potential, HSE06's valence-band top lies 0.63 eV below r²SCAN's, and its conduction-band bottom 0.51 eV above r²SCAN's, whose gap is 2.72 eV with the supercell's settings. Unless it is said below, a deep level stays put while those edges move, so its depth changes by that edge's shift.", "The formation energies and levels are from single points in our DFT code with r²SCAN, at the same k-point, on the structures that VASP relaxed: the perfect cell's and the defect's at charges of +4, +3, +2, +1, 0, −1 and −2, and also as the trapped electron distorts it. The elements' energies are our DFT code's too, as the chemical potentials are. The structures, the spins, the orbitals that decide which states count and the relaxation that follows a capture are VASP's. So are r²SCAN's own gap and band edges above, and the energy by which the perfect crystal traps a carrier, which therefore compares only roughly with the energies here.", "The level (+4/−2) takes more than one electron at once, but a charge between may be stable, so a negative U isn't shown.", "At a charge of −2, it has 3 Ti at 1.90 Å, where O had 3 Ti at 1.86 to 2.00 Å. At a charge of +4, it has 2 O at 1.30 Å and 1 Ti at 2.14 Å, where O had 3 Ti at 1.86 to 2.00 Å (of which 2 Ti are now 3.49 to 3.73 Å away), and lies 1.9 Å off the site, and one Ti atom has moved 1.2 Å away from the defect's site.", "At a charge of 0 it or the atoms near it can rearrange, but the best such structure that was found misses being stable by 0.49 eV where it comes nearest: it has 1 O at 1.41 Å and 2 Ti at 1.98 to 2.02 Å, where O had 3 Ti at 1.86 to 2.00 Å (of which 1 Ti is now 2.23 Å away), and lies 0.8 Å off the site.", "At a charge of −2 the defect can capture a hole from the valence-band top, which frees 2.54 eV. The energy that the atoms then give to phonons is too sensitive to the small forces that were left on the initial structure, so it isn't given, and nor is what follows from it. Any error in HSE06's gap passes into these energies. This capture is at the level (−1/−2), 2.54 eV above the valence-band top and 1.33 eV below the conduction-band bottom. That isn't among the levels above, since the state at a charge of −1 misses being stable by 0.44 eV where it comes nearest. In that state, with one unpaired electron and 50% of the atoms' spin on one C, it has 3 Ti at 1.94 to 2.03 Å, where O had 3 Ti at 1.86 to 2.00 Å. The hole is taken from its band's edge, though by this method it first traps itself in this crystal, by 0.23 eV, which would lower the zero-phonon line by as much.", "O₂ is taken as no richer than at 1000 K and 1 bar, and all else is at 0 K. With the Fermi level near enough to the valence-band top its energy is below zero, so it would form until it had pushed the Fermi level back.", "Another form of this crystal is 5 meV per atom lower, so this one may be unstable to a distortion that this supercell can't hold.", "With two or more holes, this defect may have a lower structure than the search found, since the atoms around it can then bond or move in more ways than were tried. So the values that this is likeliest to change aren't given, and the others are for the structures that were found."]}, "run_times": {"this_property": ["Our DFT code, r²SCAN single point, 10 runs: from 10 s (24 atoms, 36 k-points) to 2.4 min (96 atoms, 1 k-point, spin-polarised, charged cell) on 4 vCPUs, summing to 8.8 min.", "Our DFT code, HSE06 single point with band energies (24 atoms, 54 k-points, bands at 1 k-point): 77 s on 16 vCPUs (AMD EPYC).", "Our DFT code, r²SCAN single point with band energies, 2 runs (24 atoms, 72 k-points): 15 s (bands at 4 k-points) and 37 s (bands at 14 k-points) on 4 vCPUs.", "Our DFT code, r²SCAN DFPT Γ-point phonons, permittivity and Born charges with their ground state (24 atoms, 72 k-points, further k-points of its own for the field's response): 79 s on 16 vCPUs (AMD EPYC).", "pydefect, finite-size charge corrections, 31 runs: 2 to 4 s each on 4 vCPUs, summing to 84 s.", "Its runs, timed or not, include those on the perfect crystal, and any on an element, but not those behind its hull of competing phases."]}}